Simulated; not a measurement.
{"formula": "Cm2WN4", "space_group": "Fddd", "property": "band gap", "method": {"name": "HSE06, without phonons or spin–orbit coupling, but for the values that name the coupling", "program": "dft", "known_error": "We have no test on such magnets, and in our tests on four magnetic dioxides of actinides HSE06 missed the measured gap by 0.3 eV on average."}, "notes": ["HSE06's band edges were sought on its k-mesh, at points where the ground state's bands lie at or near their edges, and where its own levels pointed to a narrower gap. So a place that symmetry doesn't fix is usually taken from those bands, and is only rough.", "That is with the moments along c, and is only an estimate, since a magnet's band edges may be other states in the two methods.", "Coordinates of k are in the reciprocal axes of the conventional cell.", "The remaining notes are on the crystal's structure and ground state.", "Nearly all the compounds of Cm from which the hull is built are copies of like elements' compounds, so a missing competing phase is likelier than usual.", "r²SCAN can choose the wrong magnetic order, or give one to a crystal that really has none."], "structure": {"origin_choice": 2, "cell": {"a": 6.597, "b": 10.468, "c": 12.743}, "sites": [["Cm", "16f", 0.125, 0.435, 0.125], ["W", "8a", 0.125, 0.125, 0.125], ["N", "32h", 0.0357, 0.2594, 0.4492]], "relaxed_in": "r²SCAN", "starting_structure": "a guess, made by putting other elements into another crystal's structure, with its cell estimated from like compounds, by learned potentials and a fit to DFT's volumes"}, "values": {"band_gap_eV": 1.94, "gap_type": "indirect", "valence_top_at": "near k = (0, 0.67, 0)", "conduction_bottom_at": "Γ", "least_direct_gap_eV": 2.04, "least_direct_gap_at": "Γ", "band_gap_with_spin_orbit_eV": 1.82}, "ground_state": {"method": "r²SCAN", "program": "dft", "energy_above_hull_meV_per_atom": 0, "band_gap_eV": 1.27, "band_gap_with_spin_orbit_eV": 1.14, "magnetic_order": "antiferromagnetic"}, "notes_on_the_results": {"notes": ["The gap with spin–orbit coupling is HSE06's, less the 0.12 eV that the coupling takes from the gap in r²SCAN on this structure."]}, "run_times": {"this_property": ["HSE06 single point with band energies (14 atoms, 32 k-points, bands at 2 k-points, spin-polarised): 82 s on 16 vCPUs (AMD EPYC)."]}}